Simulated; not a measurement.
{"pair": "Li–N", "atomic_numbers": [3, 7], "series": ["Short-range repulsion between Li and another atom", "Short-range repulsion between N and another atom"], "about": "The energy of two neutral atoms as they're pushed together, over that of the separate atoms in the same method. It sets how an ion scatters and slows in plasma etching, sputtering and implantation. Each value is that of the lowest electronic state found with the nuclei at rest. A real collision can be too fast to stay in that state, and can eject electrons, and in a solid the neighbours change the last few eV.", "method": "All-electron calculations in PySCF, spin-unrestricted, with scalar relativity (spin-free X2C), Gaussian nuclei, density fitting and no spin–orbit coupling. The basis is Dyall's uncontracted all-electron triple-zeta one, to which we added even-tempered diffuse functions, and d and f functions in its gaps. It has no counterpoise correction. Of the functionals, r²SCAN is the main one, and only ωB97M-V has a term for dispersion.", "search": "At each distance r²SCAN searched the spins and the numbers of filled σ, π, δ and φ orbitals, in the like double-zeta basis, with real orbitals and the symmetry C2v. It moved one electron at a time, tried the neighbouring distances' configurations and orbitals, and tried opposite spins on the two atoms. The other methods ranked up to twelve of its configurations within 2 eV of its lowest, in that basis. Its own lowest few and each of theirs were then run in the triple-zeta basis, where each method gives its lowest. They all start from r²SCAN's orbitals, so they can miss a state that it puts higher or lacks, as where Hartree–Fock would part the two spins further, or slide into another of the same symmetry. No solution's stability was tested, so one may be a saddle point, and too high. For each free atom, up to eight within 2 eV were run in every method. A d-block atom was also run from every high-spin filling of its s and d orbitals, and of their hybrids. Under about 100 eV, Hartree–Fock then made a like search of its own for the pair, and gives the lower of its two results. MP2 and CCSD(T) weren't run on that search's states.", "correlated_methods": "CCSD(T) is unrestricted MP2 in the triple-zeta basis, plus the difference between CCSD(T) and MP2 in the double-zeta one, without its highest empty orbitals. For the pair it's the lowest over the configurations that are lowest in r²SCAN, ωB97M-V or MP2. A run with an amplitude over 0.6 has broken down, and isn't counted, for the pair or for an atom. CCSD(T) also needs the same Hartree–Fock determinant in both bases. So under 100 eV it isn't given where a jump in the difference between their MP2 correlation energies suggests otherwise, as at about 0.2% of points. MP2 and CCSD(T) correlate all 10 electrons.", "formulas": "ZBL, Kr–C and Molière aren't calculations of this pair. They're the general screened Coulomb formulas that simulators of sputtering and implantation use, with the last two on Firsov's screening length, as in SDTrimSP's manual (Mutzke et al., report IPP 2019-02).", "numerical_checks": "A sample of 89 pairs was searched again, about twice as widely. Atoms with open d shells are the hardest to search, and there is one such atom in 39 of those pairs, and two in 14. Of the sample's 1845 distances, the second search was over 0.05 eV lower at 5 (at worst by 0.08 eV, for Mg–La at 2.2 Å, or 4% of its energy of 2.11 eV), and the first at 4 (at worst by 0.12 eV, for Br–Zr at 2 Å, or 7.1% of its energy of -1.67 eV). At 24 test geometries of 12 pairs, a much finer grid, exact integrals on the same density, and dropping fewer nearly dependent functions each moved r²SCAN's repulsion by at most 0.004 eV, and at most 0.7%.", "lab_check": "This sort of pair hasn't been checked against measurements, which we have only for pairs of noble gases. Pairs of noble gases missed our check against 26 curves of 14 pairs, which were fitted to the scattering of fast beams between 1954 and 1974, and mostly come from one review (Leonas, Sov. Phys. Usp. 15, 266 (1973)). At the middles of those curves, from 0.4 to 78 eV, r²SCAN's closest approach is off by a mean 5.4% (the mark was 5%, the signed mean is +3.7% and the worst 13%), CCSD(T)'s by 5.4% and the ZBL formula's by 9.7%. In its changes between pairs, of a mean 0.61 Å, r²SCAN is off by 21% (the mark was a third), with the right sign in 219 of the 222 over 0.1 Å.", "free_atoms_in_r²SCAN": {"Li": {"spin": 1, "highest_filled_level_eV": -3.26}, "N": {"spin": 3, "highest_filled_level_eV": -8.89}}, "energies_eV": [{"distance_Å": 0.05, "r²SCAN": 4502.5, "LDA": 4503.1, "PBE0": 4502.9, "ωB97M-V": 4502.4, "Hartree–Fock": 4507.0, "MP2": 4502.7, "CCSD(T)": 4503.2, "ZBL": 4389.1, "Kr–C": 4628.0, "Molière": 4413.1}, {"distance_Å": 0.07, "r²SCAN": 2904.9, "LDA": 2904.3, "PBE0": 2905.4, "ωB97M-V": 2905.1, "Hartree–Fock": 2909.7, "MP2": 2905.3, "CCSD(T)": 2905.8, "ZBL": 2806.2, "Kr–C": 2997.4, "Molière": 2850.7}, {"distance_Å": 0.1, "r²SCAN": 1772.0, "LDA": 1770.2, "PBE0": 1772.5, "ωB97M-V": 1772.6, "Hartree–Fock": 1777.3, "MP2": 1772.9, "CCSD(T)": 1773.4, "ZBL": 1685.5, "Kr–C": 1827.4, "Molière": 1739.5}, {"distance_Å": 0.125, "r²SCAN": 1273.5, "LDA": 1271.3, "PBE0": 1274.1, "ωB97M-V": 1274.4, "Hartree–Fock": 1279.1, "MP2": 1274.7, "CCSD(T)": 1275.2, "ZBL": 1198.0, "Kr–C": 1312.4, "Molière": 1251.6}, {"distance_Å": 0.15, "r²SCAN": 954.9, "LDA": 952.5, "PBE0": 955.5, "ωB97M-V": 955.8, "Hartree–Fock": 960.4, "MP2": 956.2, "CCSD(T)": 956.7, "ZBL": 892.8, "Kr–C": 987.5, "Molière": 943.4}, {"distance_Å": 0.2, "r²SCAN": 576.6, "LDA": 574.3, "PBE0": 577.0, "ωB97M-V": 577.2, "Hartree–Fock": 581.4, "MP2": 577.7, "CCSD(T)": 578.0, "ZBL": 543.1, "Kr–C": 612.9, "Molière": 586.9}, {"distance_Å": 0.25, "r²SCAN": 367.6, "LDA": 365.4, "PBE0": 367.9, "ωB97M-V": 367.9, "Hartree–Fock": 371.6, "MP2": 368.3, "CCSD(T)": 368.6, "ZBL": 357.3, "Kr–C": 412.3, "Molière": 395.7}, {"distance_Å": 0.3, "r²SCAN": 242.8, "LDA": 240.7, "PBE0": 242.9, "ωB97M-V": 242.9, "Hartree–Fock": 246.3, "MP2": 243.2, "CCSD(T)": 243.4, "ZBL": 247.5, "Kr–C": 292.5, "Molière": 281.9}, {"distance_Å": 0.35, "r²SCAN": 165.0, "LDA": 163.0, "PBE0": 165.1, "ωB97M-V": 165.0, "Hartree–Fock": 168.2, "MP2": 165.3, "CCSD(T)": 165.5, "ZBL": 177.8, "Kr–C": 215.5, "Molière": 209.1}, {"distance_Å": 0.4, "r²SCAN": 115.2, "LDA": 113.2, "PBE0": 115.2, "ωB97M-V": 115.1, "Hartree–Fock": 118.2, "MP2": 115.4, "CCSD(T)": 115.6, "ZBL": 131.4, "Kr–C": 163.3, "Molière": 160.1}, {"distance_Å": 0.45, "r²SCAN": 82.59, "LDA": 80.52, "PBE0": 82.48, "ωB97M-V": 82.36, "Hartree–Fock": 85.42, "MP2": 82.67, "CCSD(T)": 82.87, "ZBL": 99.3, "Kr–C": 126.4, "Molière": 125.7}, {"distance_Å": 0.5, "r²SCAN": 60.79, "LDA": 58.72, "PBE0": 60.63, "ωB97M-V": 60.51, "Hartree–Fock": 63.54, "MP2": 60.85, "CCSD(T)": 61.03, "ZBL": 76.47, "Kr–C": 99.54, "Molière": 100.7}, {"distance_Å": 0.6, "r²SCAN": 35.65, "LDA": 33.65, "PBE0": 35.42, "ωB97M-V": 35.29, "Hartree–Fock": 38.31, "MP2": 35.72, "CCSD(T)": 35.85, "ZBL": 47.45, "Kr–C": 64.28, "Molière": 67.63}, {"distance_Å": 0.7, "r²SCAN": 22.86, "LDA": 21.02, "PBE0": 22.62, "ωB97M-V": 22.43, "Hartree–Fock": 25.46, "MP2": 22.96, "CCSD(T)": 23.03, "ZBL": 30.87, "Kr–C": 43.25, "Molière": 47.52}, {"distance_Å": 0.8, "r²SCAN": 15.42, "LDA": 13.75, "PBE0": 15.16, "ωB97M-V": 14.9, "Hartree–Fock": 17.9, "MP2": 15.51, "CCSD(T)": 15.5, "ZBL": 20.84, "Kr–C": 30.04, "Molière": 34.45}, {"distance_Å": 0.9, "r²SCAN": 10.5, "LDA": 9.007, "PBE0": 10.24, "ωB97M-V": 9.907, "Hartree–Fock": 12.83, "MP2": 10.54, "CCSD(T)": 10.45, "ZBL": 14.47, "Kr–C": 21.4, "Molière": 25.54}, {"distance_Å": 1.0, "r²SCAN": 7.089, "LDA": 5.735, "PBE0": 6.818, "ωB97M-V": 6.435, "Hartree–Fock": 9.266, "MP2": 7.053, "CCSD(T)": 6.894, "ZBL": 10.29, "Kr–C": 15.57, "Molière": 19.25}, {"distance_Å": 1.1, "r²SCAN": 4.492, "LDA": 3.506, "PBE0": 4.368, "ωB97M-V": 4.053, "Hartree–Fock": 6.26, "MP2": 4.658, "CCSD(T)": 4.44, "ZBL": 7.45, "Kr–C": 11.54, "Molière": 14.69}, {"distance_Å": 1.2, "r²SCAN": 2.018, "LDA": 1.25, "PBE0": 1.918, "ωB97M-V": 1.86, "Hartree–Fock": 3.699, "MP2": 2.239, "CCSD(T)": 2.17, "ZBL": 5.481, "Kr–C": 8.676, "Molière": 11.32}, {"distance_Å": 1.3, "r²SCAN": 0.439, "LDA": -0.25, "PBE0": 0.364, "ωB97M-V": 0.289, "Hartree–Fock": 2.076, "MP2": 0.655, "CCSD(T)": 0.581, "ZBL": 4.085, "Kr–C": 6.611, "Molière": 8.792}, {"distance_Å": 1.4, "r²SCAN": -0.526, "LDA": -1.154, "PBE0": -0.576, "ωB97M-V": -0.668, "Hartree–Fock": 1.093, "MP2": -0.305, "CCSD(T)": -0.384, "ZBL": 3.08, "Kr–C": 5.095, "Molière": 6.873}, {"distance_Å": 1.5, "r²SCAN": -1.075, "LDA": -1.658, "PBE0": -1.105, "ωB97M-V": -1.212, "Hartree–Fock": 0.539, "MP2": -0.847, "CCSD(T)": -0.932, "ZBL": 2.346, "Kr–C": 3.964, "Molière": 5.402}], "closest_approach": {"about": "The turning point of a head-on collision with that energy in the centre-of-mass frame, by interpolating each method's energies.", "values": [{"energy_eV": 1, "distance_Å": {"r²SCAN": 1.259, "LDA": 1.214, "PBE0": 1.253, "ωB97M-V": 1.249, "Hartree–Fock": 1.413, "MP2": 1.274, "CCSD(T)": 1.269, "ZBL": 1.836, "Kr–C": 2.106, "Molière": 2.248}, "formulas'_errors_in_%_of_r²SCAN's_distance": {"ZBL": 45.9, "Kr–C": 67.3, "Molière": 78.6}, "of_the_methods_but_Hartree–Fock": {"spread_in_%_of_r²SCAN's_distance": 4.7, "against_ZBL": "all stop the atoms closer together"}}, {"energy_eV": 3, "distance_Å": {"r²SCAN": 1.156, "LDA": 1.121, "PBE0": 1.152, "ωB97M-V": 1.145, "Hartree–Fock": 1.237, "MP2": 1.165, "CCSD(T)": 1.16, "ZBL": 1.41, "Kr–C": 1.615, "Molière": 1.752}, "formulas'_errors_in_%_of_r²SCAN's_distance": {"ZBL": 21.9, "Kr–C": 39.7, "Molière": 51.5}, "of_the_methods_but_Hartree–Fock": {"spread_in_%_of_r²SCAN's_distance": 3.8, "against_ZBL": "all stop the atoms closer together"}}, {"energy_eV": 10, "distance_Å": {"r²SCAN": 0.913, "LDA": 0.876, "PBE0": 0.906, "ωB97M-V": 0.898, "Hartree–Fock": 0.978, "MP2": 0.913, "CCSD(T)": 0.911, "ZBL": 1.009, "Kr–C": 1.15, "Molière": 1.249}, "formulas'_errors_in_%_of_r²SCAN's_distance": {"ZBL": 10.5, "Kr–C": 25.9, "Molière": 36.8}, "of_the_methods_but_Hartree–Fock": {"spread_in_%_of_r²SCAN's_distance": 4.1, "against_ZBL": "all stop the atoms closer together"}}, {"energy_eV": 30, "distance_Å": {"r²SCAN": 0.637, "LDA": 0.623, "PBE0": 0.635, "ωB97M-V": 0.634, "Hartree–Fock": 0.658, "MP2": 0.638, "CCSD(T)": 0.638, "ZBL": 0.707, "Kr–C": 0.8, "Molière": 0.845}, "formulas'_errors_in_%_of_r²SCAN's_distance": {"ZBL": 11.0, "Kr–C": 25.6, "Molière": 32.7}, "of_the_methods_but_Hartree–Fock": {"spread_in_%_of_r²SCAN's_distance": 2.4, "against_ZBL": "all stop the atoms closer together"}}, {"energy_eV": 100, "distance_Å": {"r²SCAN": 0.4208, "LDA": 0.4178, "PBE0": 0.4207, "ωB97M-V": 0.4205, "Hartree–Fock": 0.4252, "MP2": 0.421, "CCSD(T)": 0.4213, "ZBL": 0.4487, "Kr–C": 0.499, "Molière": 0.502}, "formulas'_errors_in_%_of_r²SCAN's_distance": {"ZBL": 6.6, "Kr–C": 18.6, "Molière": 19.2}, "of_the_methods_but_Hartree–Fock": {"spread_in_%_of_r²SCAN's_distance": 0.8, "against_ZBL": "all stop the atoms closer together"}}, {"energy_eV": 300, "distance_Å": {"r²SCAN": 0.274, "LDA": 0.2732, "PBE0": 0.2741, "ωB97M-V": 0.2741, "Hartree–Fock": 0.2755, "MP2": 0.2742, "CCSD(T)": 0.2743, "ZBL": 0.2731, "Kr–C": 0.2961, "Molière": 0.2903}, "formulas'_errors_in_%_of_r²SCAN's_distance": {"ZBL": -0.3, "Kr–C": 8.1, "Molière": 5.9}, "of_the_methods_but_Hartree–Fock": {"spread_in_%_of_r²SCAN's_distance": 0.4, "against_ZBL": "all stop the atoms farther apart"}}, {"energy_eV": 1000, "distance_Å": {"r²SCAN": 0.1458, "LDA": 0.1456, "PBE0": 0.1459, "ωB97M-V": 0.1459, "Hartree–Fock": 0.1463, "MP2": 0.146, "CCSD(T)": 0.146, "ZBL": 0.14, "Kr–C": 0.1488, "Molière": 0.1446}, "formulas'_errors_in_%_of_r²SCAN's_distance": {"ZBL": -4.0, "Kr–C": 2.0, "Molière": -0.9}, "of_the_methods_but_Hartree–Fock": {"spread_in_%_of_r²SCAN's_distance": 0.3, "against_ZBL": "all stop the atoms farther apart"}}, {"energy_eV": 3000, "distance_Å": {"r²SCAN": 0.0683, "LDA": 0.0683, "PBE0": 0.0683, "ωB97M-V": 0.0683, "Hartree–Fock": 0.0684, "MP2": 0.0683, "CCSD(T)": 0.0684, "ZBL": 0.0667, "Kr–C": 0.07, "Molière": 0.0674}, "formulas'_errors_in_%_of_r²SCAN's_distance": {"ZBL": -2.4, "Kr–C": 2.4, "Molière": -1.4}, "of_the_methods_but_Hartree–Fock": {"spread_in_%_of_r²SCAN's_distance": 0.0, "against_ZBL": "all stop the atoms farther apart"}}]}, "momentum_transfer_cross_section": {"about": "The classical scattering integral of 1 − cos θ over the impact area, at that energy in the centre-of-mass frame, by our own quadrature. A calculated curve counts only where it's positive, so the pair's attraction is left out. The nuclear stopping is the energy that the moving atom loses to one at rest, integrated over the impact area, and so is that area times half its loss in a head-on collision. It's for the elements' mean masses, and leaves out electronic stopping.", "values": [{"energy_eV": 100, "area_Å²": {"r²SCAN": 0.744, "LDA": 0.724, "PBE0": 0.742, "ωB97M-V": 0.74, "MP2": 0.744, "CCSD(T)": 0.746, "ZBL": 0.875, "Kr–C": 1.1, "Molière": 1.17}, "formulas'_errors_in_%_of_r²SCAN's_area": {"ZBL": 17.6, "Kr–C": 48.2, "Molière": 57.2}, "nuclear_stopping": {"Li on N": {"energy_in_the_laboratory_eV": 150, "eV_Å²": {"r²SCAN": 49.3, "ZBL": 58.0}}, "N on Li": {"energy_in_the_laboratory_eV": 302, "eV_Å²": {"r²SCAN": 99.5, "ZBL": 117.0}}}}, {"energy_eV": 300, "area_Å²": {"r²SCAN": 0.332, "LDA": 0.329, "PBE0": 0.332, "ωB97M-V": 0.332, "MP2": 0.332, "CCSD(T)": 0.333, "ZBL": 0.353, "Kr–C": 0.427, "Molière": 0.421}, "formulas'_errors_in_%_of_r²SCAN's_area": {"ZBL": 6.3, "Kr–C": 28.6, "Molière": 27.0}, "nuclear_stopping": {"Li on N": {"energy_in_the_laboratory_eV": 449, "eV_Å²": {"r²SCAN": 66.0, "ZBL": 70.1}}, "N on Li": {"energy_in_the_laboratory_eV": 905, "eV_Å²": {"r²SCAN": 133.0, "ZBL": 142.0}}}}, {"energy_eV": 1000, "area_Å²": {"r²SCAN": 0.112, "LDA": 0.112, "PBE0": 0.112, "ωB97M-V": 0.112, "MP2": 0.112, "CCSD(T)": 0.112, "ZBL": 0.107, "Kr–C": 0.123, "Molière": 0.118}, "formulas'_errors_in_%_of_r²SCAN's_area": {"ZBL": -4.8, "Kr–C": 10.1, "Molière": 5.2}, "nuclear_stopping": {"Li on N": {"energy_in_the_laboratory_eV": 1495, "eV_Å²": {"r²SCAN": 74.2, "ZBL": 70.7}}, "N on Li": {"energy_in_the_laboratory_eV": 3018, "eV_Å²": {"r²SCAN": 150.0, "ZBL": 143.0}}}}, {"energy_eV": 3000, "area_Å²": {"r²SCAN": 0.0306, "LDA": 0.0306, "PBE0": 0.0307, "ωB97M-V": 0.0307, "MP2": 0.0307, "CCSD(T)": 0.0307, "ZBL": 0.0287, "Kr–C": 0.0324, "Molière": 0.0304}, "formulas'_errors_in_%_of_r²SCAN's_area": {"ZBL": -6.2, "Kr–C": 5.6, "Molière": -0.8}, "nuclear_stopping": {"Li on N": {"energy_in_the_laboratory_eV": 4486, "eV_Å²": {"r²SCAN": 60.9, "ZBL": 57.1}}, "N on Li": {"energy_in_the_laboratory_eV": 9055, "eV_Å²": {"r²SCAN": 123.0, "ZBL": 115.0}}}}]}, "electronic_states": {"about": "In r²SCAN. The screening is the energy as a share of the bare nuclei's repulsion. The spin is the excess of electrons with one spin over those with the other, or 2S. Where S² is well over S(S + 1), the determinant mixes several spin states, and its spin needn't be the true ground state's. Other methods' spins are given where their lowest configuration's differs. A dipole is positive if the second atom's end is. The next configuration's energy is over the lowest's, and is given only where one that was run lies within 1 eV. It has to differ in its numbers of σ, π, δ or φ electrons, or of doubly filled orbitals.", "values": [{"distance_Å": 0.05, "screening": 0.744, "electrons": "6 σ, 4 π", "spin": 0, "S²": 0.0, "highest_filled_level_eV": -13.88, "dipole_D": -0.09, "starts_tried": 4}, {"distance_Å": 0.07, "screening": 0.672, "electrons": "6 σ, 4 π", "spin": 0, "S²": 0.0, "highest_filled_level_eV": -13.58, "dipole_D": -0.19, "starts_tried": 5}, {"distance_Å": 0.1, "screening": 0.586, "electrons": "6 σ, 4 π", "spin": 0, "S²": 0.0, "highest_filled_level_eV": -13.0, "dipole_D": -0.39, "starts_tried": 5}, {"distance_Å": 0.125, "screening": 0.526, "electrons": "6 σ, 4 π", "spin": 0, "S²": 0.0, "highest_filled_level_eV": -12.56, "dipole_D": -0.56, "starts_tried": 5}, {"distance_Å": 0.15, "screening": 0.474, "electrons": "6 σ, 4 π", "spin": 0, "S²": 0.0, "highest_filled_level_eV": -12.22, "dipole_D": -0.74, "starts_tried": 5}, {"distance_Å": 0.2, "screening": 0.381, "electrons": "6 σ, 4 π", "spin": 0, "S²": 0.0, "highest_filled_level_eV": -11.81, "dipole_D": -1.07, "starts_tried": 5}, {"distance_Å": 0.25, "screening": 0.304, "electrons": "6 σ, 4 π", "spin": 0, "S²": 0.0, "highest_filled_level_eV": -11.54, "dipole_D": -1.38, "starts_tried": 5}, {"distance_Å": 0.3, "screening": 0.241, "electrons": "6 σ, 4 π", "spin": 0, "S²": 0.0, "highest_filled_level_eV": -11.27, "dipole_D": -1.68, "starts_tried": 5}, {"distance_Å": 0.35, "screening": 0.191, "electrons": "6 σ, 4 π", "spin": 0, "S²": 0.0, "highest_filled_level_eV": -10.97, "dipole_D": -1.95, "starts_tried": 5}, {"distance_Å": 0.4, "screening": 0.152, "electrons": "6 σ, 4 π", "spin": 0, "S²": 0.0, "highest_filled_level_eV": -10.65, "dipole_D": -2.21, "starts_tried": 5}, {"distance_Å": 0.45, "screening": 0.123, "electrons": "6 σ, 4 π", "spin": 0, "S²": 0.0, "highest_filled_level_eV": -10.29, "dipole_D": -2.44, "starts_tried": 5}, {"distance_Å": 0.5, "screening": 0.101, "electrons": "6 σ, 4 π", "spin": 0, "S²": 0.0, "highest_filled_level_eV": -9.92, "dipole_D": -2.63, "starts_tried": 5}, {"distance_Å": 0.6, "screening": 0.0707, "electrons": "6 σ, 4 π", "spin": 0, "S²": 0.0, "highest_filled_level_eV": -9.16, "dipole_D": -2.89, "starts_tried": 5}, {"distance_Å": 0.7, "screening": 0.0529, "electrons": "6 σ, 4 π", "spin": 0, "S²": 0.0, "highest_filled_level_eV": -8.39, "dipole_D": -2.94, "starts_tried": 5}, {"distance_Å": 0.8, "screening": 0.0408, "electrons": "6 σ, 4 π", "spin": 0, "S²": 0.0, "highest_filled_level_eV": -7.66, "dipole_D": -2.88, "starts_tried": 5}, {"distance_Å": 0.9, "screening": 0.0313, "electrons": "6 σ, 4 π", "spin": 0, "S²": 0.0, "highest_filled_level_eV": -7.03, "dipole_D": -2.85, "starts_tried": 5}, {"distance_Å": 1.0, "screening": 0.0234, "electrons": "6 σ, 4 π", "spin": 0, "S²": 0.0, "highest_filled_level_eV": -6.53, "dipole_D": -2.92, "starts_tried": 7}, {"distance_Å": 1.1, "screening": 0.0163, "electrons": "7 σ, 3 π", "spin": 2, "S²": 2.01, "highest_filled_level_eV": -5.04, "dipole_D": -3.77, "spin_in_other_methods": {"LDA": 0, "ωB97M-V": 0, "MP2": 0, "CCSD(T)": 0}, "next_configuration_eV": 0.25, "starts_tried": 8}, {"distance_Å": 1.2, "screening": 0.00801, "electrons": "7 σ, 3 π", "spin": 2, "S²": 2.01, "highest_filled_level_eV": -4.66, "dipole_D": -4.03, "starts_tried": 9}, {"distance_Å": 1.3, "screening": 0.00189, "electrons": "7 σ, 3 π", "spin": 2, "S²": 2.01, "highest_filled_level_eV": -4.35, "dipole_D": -4.33, "starts_tried": 10}, {"distance_Å": 1.4, "screening": -0.00243, "electrons": "7 σ, 3 π", "spin": 2, "S²": 2.01, "highest_filled_level_eV": -4.09, "dipole_D": -4.66, "next_configuration_eV": 0.66, "starts_tried": 10}, {"distance_Å": 1.5, "screening": -0.00533, "electrons": "7 σ, 3 π", "spin": 2, "S²": 2.02, "highest_filled_level_eV": -3.86, "dipole_D": -5.02, "next_configuration_eV": 0.34, "starts_tried": 14}]}, "convergence_with_the_basis": [{"distance_Å": 0.07, "r²SCAN_eV": {"double_zeta": 2906.0, "triple_zeta": 2904.9, "quadruple_zeta": 2904.7}, "triple_over_quadruple_in_%": 0.0}, {"distance_Å": 0.25, "r²SCAN_eV": {"double_zeta": 368.6, "triple_zeta": 367.6, "quadruple_zeta": 367.6}, "triple_over_quadruple_in_%": 0.0}, {"distance_Å": 0.6, "r²SCAN_eV": {"double_zeta": 36.33, "triple_zeta": 35.65, "quadruple_zeta": 35.63}, "triple_over_quadruple_in_%": 0.1}, {"distance_Å": 1.2, "r²SCAN_eV": {"double_zeta": 2.13, "triple_zeta": 2.018, "quadruple_zeta": 2.01}, "triple_over_quadruple_in_%": 0.4}], "against_VASP": {"about": "How close VASP's PAW files can come. These are other runs than those above: r²SCAN without spin and with Fermi smearing of 0.3 eV, for the pair and its atoms, so that both codes treat spin and occupations alike. The values are free energies. VASP had its PBE-made files, a cubic box of 11 Å and the stated cutoff. Its error is against PySCF with all electrons, and includes those of its frozen cores, its overlapping spheres, its cutoff and its box, and that of PySCF's basis. The box's reached 3.5% in tests with Cs, at 3 eV. VASP's error is given as a percentage only where the all-electron repulsion is over 3 eV. A null is a run that didn't converge or finish, as VASP's may not where its spheres overlap far.", "values": [{"distance_Å": 0.3, "all_electrons_eV": 239.7, "VASP_eV": {"Li and N at 400 eV": 124.2, "Li_sv and N at 500 eV": 204.8, "Li_AE_GW and N_h_GW at 900 eV": 270.3}, "error_in_%": {"Li and N at 400 eV": -48.2, "Li_sv and N at 500 eV": -14.6, "Li_AE_GW and N_h_GW at 900 eV": 12.8}}, {"distance_Å": 0.35, "all_electrons_eV": 162.0, "VASP_eV": {"Li and N at 400 eV": 93.88, "Li_sv and N at 500 eV": 118.7, "Li_AE_GW and N_h_GW at 900 eV": 186.4}, "error_in_%": {"Li and N at 400 eV": -42.1, "Li_sv and N at 500 eV": -26.7, "Li_AE_GW and N_h_GW at 900 eV": 15.1}}, {"distance_Å": 0.4, "all_electrons_eV": 112.2, "VASP_eV": {"Li and N at 400 eV": 72.79, "Li_sv and N at 500 eV": 57.36, "Li_AE_GW and N_h_GW at 900 eV": 129.9}, "error_in_%": {"Li and N at 400 eV": -35.1, "Li_sv and N at 500 eV": -48.9, "Li_AE_GW and N_h_GW at 900 eV": 15.8}}, {"distance_Å": 0.45, "all_electrons_eV": 79.54, "VASP_eV": {"Li and N at 400 eV": 57.89, "Li_sv and N at 500 eV": 12.23, "Li_AE_GW and N_h_GW at 900 eV": 91.24}, "error_in_%": {"Li and N at 400 eV": -27.2, "Li_sv and N at 500 eV": -84.6, "Li_AE_GW and N_h_GW at 900 eV": 14.7}}, {"distance_Å": 0.5, "all_electrons_eV": 57.75, "VASP_eV": {"Li and N at 400 eV": 47.24, "Li_sv and N at 500 eV": -19.63, "Li_AE_GW and N_h_GW at 900 eV": 64.74}, "error_in_%": {"Li and N at 400 eV": -18.2, "Li_sv and N at 500 eV": -134.0, "Li_AE_GW and N_h_GW at 900 eV": 12.1}}, {"distance_Å": 0.6, "all_electrons_eV": 32.61, "VASP_eV": {"Li and N at 400 eV": 33.33, "Li_sv and N at 500 eV": -43.56, "Li_AE_GW and N_h_GW at 900 eV": 34.47}, "error_in_%": {"Li and N at 400 eV": 2.2, "Li_sv and N at 500 eV": -233.6, "Li_AE_GW and N_h_GW at 900 eV": 5.7}}, {"distance_Å": 0.7, "all_electrons_eV": 19.82, "VASP_eV": {"Li and N at 400 eV": 22.92, "Li_sv and N at 500 eV": -26.39, "Li_AE_GW and N_h_GW at 900 eV": 20.29}, "error_in_%": {"Li and N at 400 eV": 15.6, "Li_sv and N at 500 eV": -233.1, "Li_AE_GW and N_h_GW at 900 eV": 2.3}}, {"distance_Å": 0.8, "all_electrons_eV": 12.38, "VASP_eV": {"Li and N at 400 eV": 14.8, "Li_sv and N at 500 eV": -4.854, "Li_AE_GW and N_h_GW at 900 eV": 12.55}, "error_in_%": {"Li and N at 400 eV": 19.6, "Li_sv and N at 500 eV": -139.2, "Li_AE_GW and N_h_GW at 900 eV": 1.4}}, {"distance_Å": 0.9, "all_electrons_eV": 7.461, "VASP_eV": {"Li and N at 400 eV": 8.959, "Li_sv and N at 500 eV": 3.753, "Li_AE_GW and N_h_GW at 900 eV": 7.554}, "error_in_%": {"Li and N at 400 eV": 20.1, "Li_sv and N at 500 eV": -49.7, "Li_AE_GW and N_h_GW at 900 eV": 1.2}}, {"distance_Å": 1.0, "all_electrons_eV": 4.043, "VASP_eV": {"Li and N at 400 eV": 4.894, "Li_sv and N at 500 eV": 3.846, "Li_AE_GW and N_h_GW at 900 eV": 4.113}, "error_in_%": {"Li and N at 400 eV": 21.0, "Li_sv and N at 500 eV": -4.9, "Li_AE_GW and N_h_GW at 900 eV": 1.7}}, {"distance_Å": 1.1, "all_electrons_eV": 1.651, "VASP_eV": {"Li and N at 400 eV": 2.119, "Li_sv and N at 500 eV": 2.007, "Li_AE_GW and N_h_GW at 900 eV": 1.71}}, {"distance_Å": 1.2, "all_electrons_eV": -0.091, "VASP_eV": {"Li and N at 400 eV": 0.172, "Li_sv and N at 500 eV": 0.236, "Li_AE_GW and N_h_GW at 900 eV": -0.04}}, {"distance_Å": 1.3, "all_electrons_eV": -1.432, "VASP_eV": {"Li and N at 400 eV": -1.267, "Li_sv and N at 500 eV": -1.221, "Li_AE_GW and N_h_GW at 900 eV": -1.391}}, {"distance_Å": 1.4, "all_electrons_eV": -2.391, "VASP_eV": {"Li and N at 400 eV": -2.281, "Li_sv and N at 500 eV": -2.28, "Li_AE_GW and N_h_GW at 900 eV": -2.358}}]}, "run_times": ["a free atom's levels in PySCF, in r²SCAN and then Hartree–Fock, to choose its frozen core, 2 runs (1 atoms): 2 to 3 s each on 16 vCPUs (AMD EPYC).", "all-electron runs of a free atom in PySCF: a search of its configurations in r²SCAN, and then LDA, PBE0, ωB97M-V, Hartree–Fock, MP2 and CCSD(T), 2 runs (1 atoms): 7 to 9 s each on 16 vCPUs (AMD EPYC).", "all-electron runs of the pair at each distance in PySCF: a search of its configurations in r²SCAN, and then LDA, PBE0, ωB97M-V, Hartree–Fock, MP2 and CCSD(T) (2 atoms): 106 s on 16 vCPUs (Intel Xeon).", "a search of the pair's configurations, in all-electron Hartree–Fock in PySCF (2 atoms): 15 s on 16 vCPUs (Intel Xeon).", "all-electron r²SCAN single points without spin in PySCF, of the pair and its atoms (2 atoms): 10 s on 16 vCPUs (Intel Xeon)."]}